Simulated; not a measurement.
{"material": "amorphous Ge₂₁Se₇₉", "family": "selector and phase-change alloys", "design": {"base": "Se", "second": "Ge", "second_percent": 21, "third": null, "third_percent": 0, "fourth": null, "fourth_percent": 0}, "nominal_atomic_percent": {"Ge": 21.0, "Se": 79.0}, "method": "One cell of this glass, which learned potentials quenched from the melt and DFT then relaxed. One cell's values scatter about the glass's. The melts were cooled under a load, which was chosen to bring six trial glasses near their measured densities. So fast a quench leaves more disorder than a real glass has, and the composition may really crystallise or unmix. VASP then calculated the cells in r²SCAN+rVV10 at one k-point, without spin. A cell counts as relaxed if no force is over 0.15 eV/Å. A learned potential proposes how the ions follow a strain or a field, and directions in which it slides are pinned. That can leave one cell's modulus a fifth too high. The moduli are Voigt's averages, an upper bound. Neighbours are counted within 0.4 Å of the sum of their covalent radii but not across four-membered rings, and their means are over the atoms. The mean bond length averages each kind of bond's median. The formation energy is from the elements' crystals and molecules, whose runs had their own cutoff and k-meshes, with no correction. The electrons' responses are plain r²SCAN's. The spectrum is of independent electrons on a finer mesh, with the empty bands raised by HSE06's shift. Tauc's line is fitted where α is 100,000 to 400,000 per cm. The index is at 1550 nm, from that spectrum alone. The index leaves out the defects' absorption, below the Tauc gap or under 0.25 eV in r²SCAN. A nearly gapless cell's index can be a fifth from the others'.", "check_against_measurements": {"summary": "Against measurements on chalcogenide films and glasses, this method's mean error, and its root-mean-square error in a change, were: density 3% low and 4% (32 cases, and 1 with no value); Young's modulus 14% low and 20% (32 cases); index 7% high and 11% (18 cases); dielectric constant κ 4% high and 24% (8 cases, and 2 with no value); Tauc gap 22% low and 29% (27 cases). Over amorphous materials of all sorts, they were 1% high and 2% for 50 bond lengths, and 1% high and 13% for 53 coordination numbers. Between like materials the Tauc gap did no better than predicting no change. There were too few cases to judge dielectric constant κ. No formation energy or thermal conductivity was compared.", "properties": {"density": {"bar": "met", "least_change_taken_as_resolved": "10%"}, "Young's modulus": {"bar": "missed, with an error in a change of 20%, against a bar of 13% and 44% for predicting no change", "least_change_taken_as_resolved": "22%"}, "refractive index": {"bar": "missed, with an error in a change of 11%, against a bar of 3.5% and 22% for predicting no change", "least_change_taken_as_resolved": "13%"}, "mean bond length": {"bar": "missed, with an error in a change of 2.7% among films, against a bar of 2% and 22% for predicting no change", "least_change_taken_as_resolved": "4%"}, "mean coordination number": {"bar": "missed, with an error in a change of 13% (15% among films), against a bar of 10% and 69% for predicting no change", "least_change_taken_as_resolved": "17%"}}, "failed": {"Tauc gap, between like materials": "an error in a change of 29%, against a bar of 9% and 24% for predicting no change"}}, "atoms_in_the_cell": {"Ge": 21, "Se": 79}, "density_g_per_cm3": 4.082, "youngs_modulus_gpa": 10.167, "mean_coordination": 2.42, "mean_bond_length_angstrom": 2.371, "formation_energy_ev_per_atom": -0.107, "static_dielectric_constant": 7.023, "refractive_index": 2.394, "tauc_gap_ev": 1.758, "bulk_modulus_gpa": 10.303, "shear_modulus_gpa": 3.806, "electronic_dielectric_constant": 5.702, "hse06_gap_between_levels_at_gamma_ev": 2.153, "failures": [], "structure_from_the_learned_potential": {"cubic_cell_side_angstrom": 14.513, "positions_angstrom": {"Ge": [[12.75, 8.58, 5.851], [7.983, 6.831, 8.502], [2.568, 11.245, 8.431], [9.245, 12.093, 2.527], [12.061, 8.657, 12.761], [6.426, 13.66, 3.442], [9.417, 3.784, 10.173], [7.449, 4.873, 1.005], [7.689, 7.053, 5.54], [1.056, 2.906, 11.978], [12.366, 11.192, 0.866], [1.07, 12.648, 0.746], [1.004, 2.705, 5.59], [7.452, 13.846, 14.452], [14.163, 11.151, 6.591], [12.625, 5.152, 5.368], [14.187, 14.513, 5.549], [5.107, 7.462, 0.258], [9.413, 4.5, 3.658], [5.052, 13.087, 6.735], [2.852, 0.248, 13.299]], "Se": [[11.103, 3.405, 4.85], [14.298, 1.644, 3.837], [9.199, 0.937, 0.178], [5.04, 0.247, 5.014], [0.561, 8.979, 6.25], [1.905, 7.879, 1.489], [0.396, 12.207, 8.57], [4.112, 7.033, 6.253], [9.303, 6.841, 3.84], [8.392, 11.701, 0.348], [8.614, 8.623, 7.09], [7.52, 5.141, 6.925], [11.765, 6.725, 6.908], [10.973, 2.99, 8.511], [7.822, 12.858, 8.979], [13.647, 6.276, 3.507], [2.186, 1.153, 0.994], [4.878, 6.986, 12.466], [9.695, 4.253, 1.333], [1.328, 0.838, 7.02], [4.366, 14.293, 8.661], [7.525, 3.187, 4.292], [10.303, 1.014, 12.607], [11.14, 9.266, 0.368], [12.318, 1.517, 9.699], [7.134, 3.065, 10.003], [7.152, 11.989, 6.929], [6.066, 11.288, 3.769], [0.792, 10.328, 12.253], [2.828, 9.522, 11.46], [7.232, 1.934, 7.937], [10.429, 3.343, 12.289], [2.447, 8.99, 9.201], [11.559, 11.96, 2.95], [6.011, 3.858, 2.618], [13.83, 14.209, 0.293], [11.965, 13.956, 8.547], [2.69, 12.425, 13.516], [14.341, 8.168, 12.45], [2.393, 13.746, 2.373], [12.402, 12.754, 13.614], [12.499, 8.332, 3.498], [4.597, 9.786, 0.377], [8.726, 14.155, 3.572], [3.264, 3.761, 12.361], [6.6, 3.908, 13.543], [6.87, 5.776, 12.174], [11.847, 10.581, 6.719], [0.153, 5.431, 14.203], [3.246, 9.653, 2.286], [9.69, 6.173, 10.024], [0.191, 12.392, 4.648], [7.789, 9.644, 11.694], [0.101, 10.602, 1.396], [12.471, 5.925, 0.23], [5.659, 14.475, 1.367], [7.323, 7.246, 0.995], [3.486, 11.346, 6.261], [6.24, 9.679, 9.99], [1.809, 5.658, 9.885], [5.859, 7.436, 9.374], [4.988, 0.965, 12.431], [2.472, 5.975, 5.033], [3.943, 12.402, 9.989], [3.614, 4.198, 10.074], [11.274, 6.403, 12.747], [3.569, 6.242, 1.641], [14.202, 4.213, 6.835], [14.51, 3.071, 14.078], [8.876, 0.322, 8.317], [6.36, 13.551, 12.359], [5.645, 7.754, 4.575], [11.914, 0.089, 6.326], [11.493, 10.427, 11.224], [0.048, 4.099, 10.18], [9.639, 9.635, 10.124], [8.256, 10.421, 3.9], [3.049, 3.679, 4.842], [1.238, 0.614, 11.556]]}}, "structure_relaxed_by_dft": {"cubic_cell_side_angstrom": 14.672, "positions_angstrom": {"Ge": [[12.962, 8.814, 5.85], [7.916, 6.846, 8.648], [2.672, 11.239, 8.45], [9.447, 12.291, 2.452], [12.282, 8.881, 12.947], [6.461, 13.552, 3.397], [9.464, 3.866, 10.306], [7.421, 4.696, 1.134], [7.642, 7.008, 5.653], [1.052, 2.939, 12.081], [12.593, 11.512, 0.819], [1.084, 13.097, 0.574], [0.819, 2.982, 5.567], [7.489, 13.859, 14.575], [14.469, 11.413, 6.49], [12.581, 5.345, 5.565], [14.514, 0.137, 5.753], [5.093, 7.408, 0.406], [9.375, 4.514, 3.837], [5.171, 13.023, 6.7], [3.071, 0.271, 13.212]], "Se": [[11.03, 3.555, 5.204], [14.204, 1.73, 4.01], [9.045, 0.998, 0.201], [4.976, 14.611, 4.907], [0.643, 9.219, 6.11], [1.815, 7.898, 1.5], [0.596, 12.415, 8.481], [4.11, 7.009, 6.351], [9.374, 6.865, 4.056], [8.671, 11.814, 0.259], [8.415, 8.66, 7.204], [7.426, 5.129, 7.095], [11.925, 7.068, 7.055], [11.142, 3.075, 8.76], [7.877, 12.906, 9.076], [13.635, 6.295, 3.621], [2.589, 1.46, 0.596], [5.06, 7.092, 12.73], [9.71, 4.189, 1.527], [1.55, 1.2, 6.991], [4.366, 14.257, 8.557], [7.403, 3.325, 4.512], [10.266, 1.198, 12.853], [11.471, 9.494, 0.445], [12.613, 1.865, 10.094], [7.266, 2.976, 9.992], [7.375, 12.125, 6.937], [6.385, 11.175, 3.841], [0.909, 10.37, 12.49], [2.873, 9.581, 11.524], [7.652, 1.8, 7.986], [10.302, 3.523, 12.514], [2.366, 9.03, 9.29], [11.772, 12.378, 2.86], [6.083, 3.335, 2.546], [13.932, 14.538, 14.668], [12.548, 14.336, 9.142], [2.747, 12.634, 13.581], [14.555, 8.241, 12.749], [2.294, 14.368, 2.167], [12.55, 12.962, 13.607], [12.615, 8.403, 3.525], [4.622, 9.738, 0.595], [8.693, 14.321, 3.432], [3.091, 3.851, 12.956], [6.635, 3.897, 13.732], [7.054, 5.859, 12.528], [12.132, 10.909, 6.583], [14.487, 5.33, 14.27], [3.171, 9.557, 2.44], [9.708, 6.256, 10.088], [0.375, 12.789, 4.643], [7.901, 9.731, 11.832], [0.198, 11.047, 1.351], [12.363, 6.034, 0.164], [5.553, 14.033, 1.268], [7.217, 7.055, 1.376], [3.761, 11.108, 6.353], [6.343, 9.745, 10.122], [2.346, 5.577, 10.034], [5.834, 7.49, 9.606], [5.245, 0.838, 12.306], [2.254, 6.387, 5.134], [4.048, 12.426, 9.995], [3.949, 4.069, 10.748], [11.222, 6.746, 12.872], [3.407, 6.165, 1.575], [14.186, 4.346, 6.977], [14.099, 3.023, 13.814], [9.154, 0.145, 8.61], [6.533, 13.557, 12.401], [5.612, 7.525, 4.55], [12.35, 14.637, 6.854], [11.603, 10.625, 11.406], [0.46, 4.116, 10.081], [9.819, 9.622, 10.344], [8.665, 10.586, 3.924], [2.497, 4.151, 4.359], [1.484, 0.705, 11.462]]}}, "run_times": ["melt and quench on a learned NEP in LAMMPS, and an anneal on PET-MAD-S 1.6, 6 runs (100 atoms): 688 to 731 s each on 4 vCPUs (Intel Xeon).", "r²SCAN+rVV10 relaxation in VASP, 6 runs (100 atoms): 278 to 5,595 s each on 16 vCPUs (AMD EPYC, Intel Xeon).", "r²SCAN response to a field in VASP, 3 runs (100 atoms): 1,172 to 1,188 s each on 16 vCPUs (Intel Xeon).", "r²SCAN+rVV10 force constants in VASP, 3 runs (100 atoms): 581 to 708 s each on 16 vCPUs (AMD EPYC, Intel Xeon).", "r²SCAN+rVV10 elastic constants in VASP, 6 runs (100 atoms): 729 to 1,502 s each on 16 vCPUs (AMD EPYC, Intel Xeon).", "HSE06 levels in VASP, 4 runs (100 atoms): 153 to 1,370 s each on 16 vCPUs (AMD EPYC, Intel Xeon).", "r²SCAN optical spectrum in VASP, 4 runs (100 atoms): 365 to 964 s each on 16 vCPUs (AMD EPYC, Intel Xeon).", "r²SCAN response to a field in VASP, with no result: 179 s on 16 vCPUs (AMD EPYC)."]}